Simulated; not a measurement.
{"formula": "MnCo3Ga2", "space_group": "P-3m1", "property": "electric field gradients and quadrupole couplings", "method": {"name": "r²SCAN", "program": "dft", "known_error": "In our tests on 74 crystals, none a known magnet or with a U, 83 quadrupole couplings lay typically 10% from the measured ones, but small ones can be far off, and in four salts with nearly degenerate d orbitals Fe's Mössbauer splittings were mostly 1.6 to 3 times too large."}, "notes": ["The gradients are for atoms at rest. Vzz is the tensor's principal value of largest size. A coupling is the size of eQVzz/h, for the isotope's tabulated quadrupole moment Q (Stone, IAEA, INDC(NDS)-0833, 2021). A site's number counts its element's sites in the structure's order.", "The gradients are those of the magnetic state, whose order, uneven filling of the orbitals or slight distortion can give a site a gradient or an asymmetry that the structure's symmetry forbids. Where it makes a site's atoms differ, the largest is given. An NQR line leaves out the hyperfine field of that order, which would split it.", "The remaining notes are on the crystal's structure and ground state.", "r²SCAN can give a metal moments that are too large, or that the real one lacks, and can choose the wrong order."], "caution": "Some of these results are doubtful; see the notes after them.", "structure": {"cell": {"a": 4.032, "c": 9.896}, "sites": [["Mn", "2d", "1/3", "2/3", 0.1651], ["Co", "2c", 0, 0, 0.2544], ["Co", "2d", "1/3", "2/3", 0.4201], ["Co", "2d", "1/3", "2/3", 0.9176], ["Ga", "1a", 0, 0, 0], ["Ga", "1b", 0, 0, 0.5], ["Ga", "2d", "1/3", "2/3", 0.6754]], "relaxed_in": "r²SCAN", "starting_structure": "a guess, made by putting other elements into another crystal's structure, and relaxing or resizing it with learned potentials"}, "values": {"sites": {"Mn": {"Vzz_1e21_V_per_m2": -0.28, "asymmetry": 0.0, "isotope": "55Mn", "quadrupole_coupling_size_MHz": 2.27, "highest_NQR_line_MHz": 0.681}, "Co1": {"Vzz_1e21_V_per_m2": 1.13, "asymmetry": 0.0, "isotope": "59Co", "quadrupole_coupling_size_MHz": 11.5, "highest_NQR_line_MHz": 2.46}, "Co2": {"Vzz_1e21_V_per_m2": -1.27, "asymmetry": 0.0, "isotope": "59Co", "quadrupole_coupling_size_MHz": 12.9, "highest_NQR_line_MHz": 2.76}, "Co3": {"Vzz_1e21_V_per_m2": 0.12, "asymmetry": 0.0, "isotope": "59Co", "quadrupole_coupling_size_MHz": 1.21, "highest_NQR_line_MHz": 0.259}, "Ga1": {"Vzz_1e21_V_per_m2": 1.29, "asymmetry": 0.0, "Vzz_axis": "along c (towards a neighbouring Co)", "isotope": "69Ga", "quadrupole_coupling_size_MHz": 5.33, "highest_NQR_line_MHz": 2.66}, "Ga2": {"Vzz_1e21_V_per_m2": -0.3, "asymmetry": 0.0, "Vzz_axis": "along c (towards a neighbouring Co)", "isotope": "69Ga", "quadrupole_coupling_size_MHz": 1.24, "highest_NQR_line_MHz": 0.622}, "Ga3": {"Vzz_1e21_V_per_m2": 0.58, "asymmetry": 0.0, "Vzz_axis": "along c (towards a neighbouring Co)", "isotope": "69Ga", "quadrupole_coupling_size_MHz": 2.4, "highest_NQR_line_MHz": 1.2}}}, "ground_state": {"method": "r²SCAN", "program": "dft", "energy_above_hull_meV_per_atom": 0, "magnetic_order": "antiferromagnetic"}, "notes_on_the_results": {"notes": ["By Löwdin's projections, Ga1's p orbital along the axis of Vzz holds 0.93 electrons, and the two across it 0.95 each on average; Ga2's p orbital along the axis of Vzz holds 0.82 electrons, and the two across it 0.82 each on average; Ga3's p orbital along the axis of Vzz holds 0.88 electrons, and the two across it 0.90 each on average. These counts move charge from anions to cations, so they compare only between sites with like neighbours, and to about 0.03 electron. In our tests an imbalance of under 0.2 electron followed the gradient poorly.", "At Mn, Co1, Co2 and Co3, a coarser mesh of k-points may change the gradient by up to a quarter, or by 0.04 × 10²¹ V/m² where it is small."]}, "run_times": {"this_property": ["r²SCAN single point with electric field gradients, 2 runs (24 atoms, spin-polarised): 58 s (288 k-points) and 1.7 min (882 k-points) on 16 vCPUs (AMD EPYC).", "r²SCAN single point (24 atoms, 288 k-points, spin-polarised): 51 s on 16 vCPUs (AMD EPYC).", "Together these used 56 vCPU-minutes."]}}